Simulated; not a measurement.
{"formula": "La2GeSi2", "space_group": "Cmcm", "property": "Bader charges", "method": {"name": "r²SCAN, with Bader's analysis of the density", "program": "our DFT code", "known_error": "In our tests on over 100 crystals, our DFT code's and VASP's mean charges of an element differed by 0.01 e in the median, and by about 0.3 e at most, in perchlorates, where our DFT code's match a calculation with all the electrons."}, "notes": ["Sites are numbered by element in the order of the structure's list, and are given only where an element's atoms differ by 0.05 e or more.", "A Bader charge is not an oxidation state: in a salt it's usually smaller, and in an alloy it also counts how the atoms share the space.", "Our own script averages the atoms' charges, and gives any maximum of the density on a bond between two like atoms of a non-metal or metalloid to those atoms.", "Electrons between the atoms, as in an electride, count as an atom's unless the density has a maximum there."], "caution": "The crystal's structure or ground state is in some doubt; see the notes after the results.", "structure": {"cell": {"a": 4.283, "b": 25.062, "c": 4.451}, "sites": [["La", "4c", 0, 0.0698, 0.25], ["La", "4c", 0, 0.7019, 0.25], ["Ge", "4c", 0, 0.8308, 0.25], ["Si", "4c", 0, 0.3857, 0.25], ["Si", "4c", 0, 0.479, 0.25]], "relaxed_in": "r²SCAN", "starting_structure": "a calculated one, made by putting other elements into a structure from the Materials Project or the Crystallography Open Database and relaxing it with the learned potential PET-OMat"}, "values": {"mean_charges_e": {"La": 1.33, "Ge": -1.2, "Si": -0.73}, "charges_of_unlike_sites_e": {"La1": 1.44, "La2": 1.21}, "mean_basin_volumes_Å3": {"La": 24.1, "Ge": 27.6, "Si": 21.8}}, "ground_state": {"method": "r²SCAN", "program": "our DFT code", "energy_above_hull_meV_per_atom": 16, "magnetic_order": "ferromagnetic", "kind_of_order_is_decided_in_this_method": false}, "notes_on_the_results": {"notes": ["The remaining notes are on the crystal's structure and ground state.", "The magnetic order is undecided, since a rougher run with opposed spins, which are slight within the atomic spheres, ended near or below parallel spins and wasn't followed up. DFT often gives a metal weak moments that the real one lacks, so this one's may not be real."]}, "run_times": {"this_property": ["Our DFT code, r²SCAN single point with Bader charges (10 atoms, 495 k-points, spin-polarised): 43 s on 16 vCPUs (AMD EPYC)."]}}